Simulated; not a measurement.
{"formula": "La7Pd3", "space_group": "P6_3mc", "property": "plasma frequency and Fermi velocity", "method": {"name": "r²SCAN", "program": "The DFT code and BoltzTraP2 26.3.1", "known_error": "In our tests on 28 metals, its plasma frequencies missed the measured ones by 13% in the median and were mostly too high, most of all in the magnets Fe and FeSn, at 1.7 and 2.6 times the measured."}, "notes": ["BoltzTraP2 interpolated the bands from 96 irreducible k-points. The sums over the Fermi surface are at 300 K, without spin–orbit coupling. The plasma frequency is Drude's, unscreened. All electrons are taken to have one mean free path λ, which isn't calculated. Correlations that make electrons heavier are left out."], "values": {"plasma_frequency_eV": 1.8, "rms_fermi_velocity_1e5_m_per_s": 1.96, "resistivity_times_mean_free_path_1e-16_ohm_m2": 31.9, "lowest_plasma_frequency_eV": 1.6, "highest_plasma_frequency_eV": 2.13, "resistivity_times_mean_free_path_along_best_axis_1e-16_ohm_m2": 22.5, "resistivity_times_mean_free_path_along_worst_axis_1e-16_ohm_m2": 40.3}, "structure": {"cell": {"a": 10.355, "c": 6.633}, "sites": [["La", "2b", "1/3", "2/3", 0], ["La", "6c", 0.1253, 0.8747, 0.215], ["La", "6c", 0.4634, 0.5366, 0.5159], ["Pd", "6c", 0.1883, 0.8117, 0.7599]], "relaxed_in": "r²SCAN", "starting_structure": "a calculated one from the Materials Project"}, "ground_state": {"method": "r²SCAN", "program": "dft", "energy_above_hull_meV_per_atom": 0, "magnetic_order": "none"}, "notes_on_the_results": {"notes": ["The plasma frequency is 1.60 eV in the ab plane and 2.13 along c, with a root mean square of 1.80.", "The resistivity times λ is 40.3 × 10⁻¹⁶ Ω m² in the ab plane and 22.5 along c, with a harmonic mean of 31.9."]}, "run_times": {"this_property": ["r²SCAN single point with band energies, 5 runs (20 atoms, 96 k-points): from 34 s (bands at 20 k-points) to 3.0 min (bands at 320 k-points) on 16 vCPUs (AMD EPYC), summing to 8.8 min.", "BoltzTraP2, band interpolation and Boltzmann transport, 3 runs (20 atoms, 15 bands): from 2 s (20 irreducible k-points) to 3 s (48 irreducible k-points) on 4 vCPUs (Intel Xeon), summing to 7 s.", "Together these used 2.3 vCPU-hours."]}}